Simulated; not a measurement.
{"formula": "Mg3Se2S", "space_group": "Cc", "property": "point defect", "of": {"defect": "N on Se's site", "site": ["Se", "4a", 0.3824, 0.2525, 0.6336]}, "method": {"name": "HSE06 supercell at one k-point, with the atoms held where r²SCAN+rVV10 left them after a search in PBEsol, and corrected for its size", "program": "VASP 6.6.1, with our DFT code for the band gap and the permittivities, and pydefect 0.10.1 for the correction", "known_error": "Only two deep acceptors' levels were checked, which were 0.06 and 0.13 eV deeper than measured."}, "notes": ["Only the nearest neighbours are listed, so longer bonds may be left out.", "The remaining notes are on the crystal's structure and ground state.", "The gap in r²SCAN+rVV10 is typically 20 to 30% too narrow, by our tests."], "caution": "Some of these results are doubtful; see the notes after them.", "values": {"host_band_gap_eV": 3.85, "stable_charges": [0, -1], "transition_levels": [{"charges": "0/-1", "above_valence_band_eV": 0.88, "below_conduction_band_eV": 2.97}]}, "structure": {"cell": {"a": 7.143, "b": 12.379, "c": 7.138, "beta": 109.4}, "sites": [["Mg", "4a", 0, 0.0774, 0], ["Mg", "4a", 0.0032, 0.2436, 0.5133], ["Mg", "4a", 0.0176, 0.4162, 0.0138], ["Se", "4a", 0.3811, 0.0839, 0.1337], ["Se", "4a", 0.3824, 0.2525, 0.6336], ["S", "4a", 0.3818, 0.4186, 0.1342]], "relaxed_in": "r²SCAN+rVV10", "starting_structure": "a calculated one from the Alexandria database"}, "ground_state": {"method": "r²SCAN+rVV10", "program": "our DFT code", "energy_above_hull_meV_per_atom": 39, "magnetic_order": "none"}, "notes_on_the_results": {"notes": ["Charges from +3 to −1 were calculated, in a supercell of 48 atoms whose images lie 10.9 Å apart. There, at one mean-value k-point, away from Γ, VASP relaxed 17 defect structures with PBEsol, and then, with r²SCAN+rVV10, the best at each charge that the defect held. A relaxation stops, often at its first step in the second functional, once it is predicted to gain under 4 meV more in the first or 8 meV in the second, and that gain is counted. One that runs out of steps may have up to 50 meV left. The size correction (after Kumagai and Oba) uses a static permittivity of 6.5. Of two sites it is on the one that is lowest at a charge of −1, by 0.00 eV in PBEsol. Its other charges were started only there, and on another site its levels may differ.", "VASP then ran HSE06 on three of the defect's structures and on the perfect cell, with the atoms held. Those are the states that were stable in r²SCAN or might become so, and the hybrid hasn't tested any other charge. The valence-band top is the perfect cell's highest level, moved by r²SCAN's step from its k-point to the true top, and the gap of 3.8 eV is HSE06's by our DFT code.", "As the Fermi level rises through the gap, the defect's charge goes from 0 to −1. (0/−1) lies 0.88 eV above the valence-band top and 2.97 eV below the conduction-band bottom. No positive state was found to be stable in the gap (though the crossing (+1/0) lies only 0.10 eV inside the valence band).", "Counting from the valence-band top, the study from r²SCAN+rVV10's energies, in the same gap, has (0/−1) at 0.92 eV.", "At a charge of −1, it has 4 Mg at 2.03 Å, where Se had 4 Mg at 2.56 Å. At a charge of 0, with one unpaired electron and 77% of the atoms' spin on one N, it has 4 Mg at 2.13 to 2.16 Å, where Se had 4 Mg at 2.56 Å.", "HSE06 often makes so wide a gap too narrow, by a few tenths of an eV or, in the widest, by over 2 eV, so levels may lie further from one edge or both than is given, and one just inside the true gap may be missed."]}, "run_times": {"this_property": ["Our DFT code, r²SCAN single point (12 atoms, 36 k-points): 11 s on 4 vCPUs (Intel Xeon Platinum 8488C).", "Our DFT code, r²SCAN single point (12 atoms, 135 k-points): 3 s on one H100 GPU.", "Our DFT code, r²SCAN single point with band energies, 3 runs (12 atoms): from 11 s (36 k-points, bands at 13 k-points) to 34 s (36 k-points, bands at 78 k-points) on 4 vCPUs, summing to 62 s.", "Our DFT code, HSE06 single point with band energies (12 atoms, 3×3×3 k-mesh, bands at 3 k-points): 65 s on 16 vCPUs (AMD EPYC).", "Our DFT code, r²SCAN DFPT Γ-point phonons, permittivity and Born charges with their ground state (12 atoms, 36 k-points, further k-points of its own for the field's response): 52 s on 16 vCPUs (AMD EPYC).", "pydefect, finite-size charge corrections, 21 runs: 2 to 3 s each on 4 vCPUs, summing to 50 s.", "Its runs, timed or not, include those on the perfect crystal, and the semilocal search for the defect's structures."]}}